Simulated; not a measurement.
{"series": "Capture at the levels of Li_Zn–Mg_Zn in crystalline InGaZnO₄, with Ga and Zn ordered in rows", "what_changes": "the charge", "about": "These values are gathered from the members' own records, and the series may have further members that aren't given here. A pair of members is compared in the methods that have both. The methods disagree on it if two put it in opposite orders, each by more than any stated margin, and it's otherwise too close to tell if one is within that margin. Signs are counted likewise. A percentage is null where the mean size is within the margin. Agreement between methods doesn't show that they're right.", "quantities": [{"quantity": "the level above the valence band, in eV", "methods_and_checks": ["DFT, in supercells of 120 to 224 sites, with the screened hybrid HSE06, r²SCAN with 1/ε∞ of exact exchange (DD-r²SCAN), the middle-range hybrid HISS and plain r²SCAN. Each has its own band edges and its own curves, along the line between the two charges' minima. A small v is a vacancy. HSE06's levels passed their lab check, missing 55 measured ones, mostly in Si, Ge and GaN, by 0.13 eV on average (10% of the gap), while HISS's and r²SCAN's failed it. HSE06's differences within a host missed by 0.14 eV, nearly their own mean size, its only three in oxides were about 0.4 eV too shallow, and no gate oxide or silicon nitride was checked."], "members": [{"member": "(+1/0)", "note": "Its own record has further notes.", "HSE06": 0.31, "DD-r²SCAN": 0.98, "HISS": 0.87}, {"member": "(0/-1)", "DD-r²SCAN": 1.29, "HISS": 1.18}]}, {"quantity": "the mean of the two charges' relaxation energies, in eV", "methods_and_checks": ["DFT, in supercells of 120 to 224 sites, with the screened hybrid HSE06, r²SCAN with 1/ε∞ of exact exchange (DD-r²SCAN), the middle-range hybrid HISS and plain r²SCAN. Each has its own band edges and its own curves, along the line between the two charges' minima. A small v is a vacancy. These missed their lab check: 20 in HSE06, mostly in GaN, were too large by 0.17 eV on average (53% of their mean), as an offset and not a factor, though changes within a host were good to 28%."], "members": [{"member": "(+1/0)", "note": "Its own record has further notes. HSE06's, DD-r²SCAN's and HISS's rest on an extended curve.", "HSE06": 1.3, "DD-r²SCAN": 1.47, "HISS": 1.58}, {"member": "(0/-1)", "note": "HSE06's, DD-r²SCAN's and HISS's rest on an extended curve.", "HSE06": 1.32, "DD-r²SCAN": 1.47, "HISS": 1.57}], "agreement": {"margin": 0.03, "all methods": {"on_each_member's_sign": {"agree": 2, "disagree": 0}, "on_each_pair's_order": {"agree": 0, "disagree": 0}}, "DD-r²SCAN against HSE06": {"on_each_member's_sign": {"agree": 2, "disagree": 0}, "on_each_pair's_order": {"agree": 0, "disagree": 0}, "mean_difference": 0.16, "mean_absolute_difference_as_percent_of_the_mean_size": 12.2, "mean_absolute_difference_in_changes_between_members_as_percent_of_their_mean_size": null}, "HISS against HSE06": {"on_each_member's_sign": {"agree": 2, "disagree": 0}, "on_each_pair's_order": {"agree": 0, "disagree": 0}, "mean_difference": 0.265, "mean_absolute_difference_as_percent_of_the_mean_size": 20.2, "mean_absolute_difference_in_changes_between_members_as_percent_of_their_mean_size": null}}}, {"quantity": "the classical barrier to capturing an electron, in eV, where the level is in the gap and the curves give one under 2.5", "methods_and_checks": ["DFT, in supercells of 120 to 224 sites, with the screened hybrid HSE06, r²SCAN with 1/ε∞ of exact exchange (DD-r²SCAN), the middle-range hybrid HISS and plain r²SCAN. Each has its own band edges and its own curves, along the line between the two charges' minima. A small v is a vacancy. These missed their lab check: half of 16 in HSE06 were 0.12 to 2.3 eV where the measured activation energy is under 0.09, so a high one doesn't show that the real capture is slow."], "members": [{"member": "(+1/0)", "note": "Its own record has further notes. HSE06's, DD-r²SCAN's and HISS's rest on an extended curve."}, {"member": "(0/-1)"}]}, {"quantity": "the classical barrier to capturing a hole, in eV, where the level is in the gap and the curves give one under 2.5", "methods_and_checks": ["DFT, in supercells of 120 to 224 sites, with the screened hybrid HSE06, r²SCAN with 1/ε∞ of exact exchange (DD-r²SCAN), the middle-range hybrid HISS and plain r²SCAN. Each has its own band edges and its own curves, along the line between the two charges' minima. A small v is a vacancy. These missed their lab check: half of 16 in HSE06 were 0.12 to 2.3 eV where the measured activation energy is under 0.09, so a high one doesn't show that the real capture is slow."], "members": [{"member": "(+1/0)", "note": "Its own record has further notes. HSE06's, DD-r²SCAN's and HISS's rest on an extended curve.", "DD-r²SCAN": 0.05}, {"member": "(0/-1)", "note": "HSE06's, DD-r²SCAN's and HISS's rest on an extended curve.", "DD-r²SCAN": 0.01, "HISS": 0.03}]}]}